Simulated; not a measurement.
{"formula": "CdS6I2", "space_group": "C2/m", "property": "Bader charges", "method": {"name": "r²SCAN+rVV10, with Bader's analysis of the density", "program": "our DFT code", "known_error": "In our tests on over 100 crystals, our DFT code's and VASP's mean charges of an element differed by 0.01 e in the median, and by about 0.3 e at most, in perchlorates, where our DFT code's match a calculation with all the electrons."}, "notes": ["Sites are numbered by element in the order of the structure's list, and are given only where an element's atoms differ by 0.05 e or more.", "A Bader charge is not an oxidation state: in a salt it's usually smaller, and in an alloy it also counts how the atoms share the space.", "Our own script averages the atoms' charges, and gives any maximum of the density on a bond between two like atoms of a non-metal or metalloid to those atoms.", "The values leave out spin–orbit coupling.", "The remaining notes are on the crystal's structure and ground state.", "The gap in r²SCAN+rVV10 is typically 20 to 30% too narrow, by our tests."], "structure": {"cell": {"a": 8.888, "b": 13.401, "c": 4.209, "beta": 92.87}, "sites": [["Cd", "2a", 0, 0, 0], ["S", "4i", 0.3068, 0, 0.1443], ["S", "8j", 0.1105, 0.3764, 0.091], ["I", "4h", 0, 0.1533, 0.5]], "relaxed_in": "r²SCAN+rVV10", "starting_structure": "a calculated one from the Open Quantum Materials Database"}, "values": {"mean_charges_e": {"Cd": 0.92, "S": -0.01, "I": -0.44}, "charges_of_unlike_sites_e": {"S1": -0.06, "S2": 0.02}, "mean_basin_volumes_Å3": {"Cd": 18.0, "S": 23.9, "I": 44.3}}, "ground_state": {"method": "r²SCAN+rVV10", "program": "our DFT code", "energy_above_hull_meV_per_atom": 40, "magnetic_order": "none"}, "notes_on_the_results": {"notes": ["The remaining notes are on the crystal's structure and ground state.", "The crystal's relaxation began in space group P-1 with 9 atoms in the primitive cell, and ended within 0.03 Å of the higher symmetry of space group C2/m."]}, "run_times": {"this_property": ["Our DFT code, r²SCAN+rVV10 single point with Bader charges (9 atoms, 180 k-points): 15 s on 16 vCPUs (Intel Xeon)."]}}